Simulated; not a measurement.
{"formula": "SmTaO4", "space_group": "P2/c", "property": "quasiparticle band gap", "method": {"name": "G₀W₀ from r²SCAN, without phonons or spin–orbit coupling, but for the values that name the coupling", "program": "our DFT code", "known_error": "In our tests on 47 oxides of early transition metals, G₀W₀ from r²SCAN was nearly always too wide: by 0.3 eV on average against ten band gaps, and by 1.2 against 37 edges of absorption. With Ti, V or Cr that is probably partly because our basis is incomplete."}, "notes": ["The 4f electrons of Sm are held in the core, so this is the gap between the other bands, and any 4f level inside it is missed. There is no harder PAW file with that core, so every run has the usual one for Sm.", "Spin–orbit coupling on Ta can narrow the gap by tenths of an eV or more where its p or d states form a band edge, above all a degenerate one.", "Excitons absorb light below this gap: by some tens of meV in a covalent semiconductor, by up to several tenths of an eV in an oxide, and by 1 to 4 eV where molecular ions or separate groups, such as NO₂⁻ or VO₄³⁻, hold them.", "Our DFT code gives the quasiparticle levels, and our own scripts extrapolate them in plane waves and k-points and interpolate them onto a denser mesh of k-points.", "Coordinates of k are in the reciprocal axes of the conventional cell.", "The remaining notes are on the crystal's structure and ground state.", "Sm is calculated as trivalent, with its 4f electrons held in the core, so their moment and levels are left out. Its PAW file is pslibrary's, regenerated with an added f projector that was set by agreement with VASP.", "Sm's empty 4f level may really lie below the conduction band, and narrow the gap.", "The ground state's values with spin–orbit coupling are our DFT code's without it, plus the changes that VASP finds in r²SCAN, since our DFT code can't add it with our PAW files that hold 4f electrons in the core."], "structure": {"cell": {"a": 5.195, "b": 5.54, "c": 5.388, "beta": 96.7}, "sites": [["Sm", "2e", 0, 0.2355, 0.25], ["Ta", "2f", 0.5, 0.6905, 0.25], ["O", "4g", 0.255, 0.089, 0.6063], ["O", "4g", 0.2721, 0.4383, 0.99]], "relaxed_in": "r²SCAN", "starting_structure": "a calculated one from the Materials Project"}, "values": {"band_gap_eV": 6.22, "gap_type": "indirect", "valence_top_at": "Γ", "conduction_bottom_at": "near k = (0.36, 0.5, 0.37)", "least_direct_gap_eV": 6.64, "least_direct_gap_at": "near k = (0.29, 0.5, 0.44)", "numerical_error_eV": 0.08, "quasiparticle_weight_at_valence_top": 0.77, "quasiparticle_weight_at_conduction_bottom": 0.82, "gap_between_the_same_states_in_r²SCAN_eV": 4.53, "gap_between_the_same_states_with_bare_exchange_eV": 14.8, "band_gap_with_spin_orbit_eV": 6.17, "least_direct_gap_with_spin_orbit_eV": 6.59}, "measured": ["Measured on SmTaO4 (C2/c): optical gap 3.68 eV (diffuse reflectance).", "Measured on SmTaO4 (monoclinic): optical gap 3.68 eV (diffuse reflectance)."], "ground_state": {"method": "r²SCAN", "program": "our DFT code", "energy_above_hull_meV_per_atom": 0, "band_gap_eV": 4.53, "band_gap_with_spin_orbit_eV": 4.48, "magnetic_order_without_4f_moments": "none"}, "notes_on_the_results": {"notes": ["On 32 k-points, with the screening and the empty bands cut off at 100 eV, G₀W₀'s gap is an unconverged 5.85 eV. Extrapolating the mesh, from 16 and 32 points, changes that by 0.00 eV. Extrapolating the basis, by runs with harder PAW files and cutoffs of up to 260 eV on a coarser mesh, and by a remainder that is fitted to higher cutoffs in small cells, changes it by +0.38 eV. An edge lies between the mesh's points, where the correction is interpolated. The numerical error is about ±0.08 eV, mostly from the basis.", "The gap with spin–orbit coupling is G₀W₀'s, less the 0.05 eV that the coupling takes from the gap in VASP's r²SCAN on this structure. That is only an estimate. The least direct gap with it is estimated in the same way. The coupling can't be added in our DFT code, since our PAW files with 4f electrons in the core are only scalar-relativistic."]}, "run_times": {"this_property": ["Our DFT code, G₀W₀@r²SCAN quasiparticle energies with their ground state, 5 runs (12 atoms): from 9 s (4 k-points, 398 bands, 100 eV screening cutoff) to 47 s (32 k-points, 398 bands, 100 eV screening cutoff) on 4 vCPUs (AMD EPYC), summing to 2.0 min.", "Our DFT code, G₀W₀@r²SCAN quasiparticle energies with their ground state (12 atoms, 4 k-points, 1,528 bands, 260 eV screening cutoff): 22 s on 16 vCPUs (AMD EPYC).", "Our DFT code, r²SCAN single point with band energies (12 atoms, 60 k-points, bands at 10 k-points): 8 s on 4 vCPUs (AMD EPYC).", "Together these used 14 vCPU-minutes."]}}